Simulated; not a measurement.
{"formula": "Mg2RuSi", "space_group": "P6_3/mmc", "property": "orbital make-up of the electronic states", "method": {"name": "r²SCAN, with Löwdin's projections of the states", "program": "our DFT code", "known_error": "In our tests on 61 crystals, our DFT code and VASP agreed within 0.05 eV on a centre and 1 point on a share nine times in ten, but another choice of orbitals often changes a share by 10 to 60% of itself, and typically moves a centre by 0.1 eV, or by 0.3 for an early metal's d and 0.7 for a metal's p."}, "notes": ["Our DFT code projects the states on free atoms' orbitals, made orthogonal by Löwdin's method, and our own script averages over energy, so counts and shares are approximate.", "A shell's centre is the mean energy of the middle 80% of its filled states, over all its element's atoms, and its marks are the means around their 10% and 90% points. Its count includes its share of the bonds, so a formally empty shell has one too.", "Energies are from the Fermi level, and states are counted down to −12 eV, or −17 for Si 3p. A shell may have gaps between its marks, so its centre is a mean and needn't be a level. Weight in a distant band can pull a mark far out, and the centre too.", "Densities of states are of both spins, and are converged to about 5%, except beside narrow peaks and in dips. Those at the Fermi level are averaged over about 0.1 eV, so beside a steep edge they take in its tail.", "The rest of the states lies in shells that aren't named, such as most elements' outer s, or in no orbital, as between the atoms. Most metals' empty p shells aren't projected on, so their neighbours' counts and shares take in part of that weight."], "values": {"filled_shells": {"Ru 4d": {"electrons_per_atom": 7.9, "centre_eV": -2.2, "lower_mark_eV": -4.4, "upper_mark_eV": -0.7}, "Si 3p": {"electrons_per_atom": 3.3, "centre_eV": -3.39, "lower_mark_eV": -5.2, "upper_mark_eV": -0.7}}, "states_at_the_fermi_level_per_eV_per_atom": 0.6, "mean_states_per_eV_per_atom_in_ranges_from_the_fermi_level": {"−1.5 to 0 eV": 0.58, "−0.3 to 0 eV": 0.62, "0 to 0.3 eV": 0.49, "0 to 1.5 eV": 0.24}, "shares_at_the_fermi_level_percent": {"Ru 4d": 39, "Si 3p": 29, "the rest": 32}, "states_at_the_fermi_level_per_eV_per_atom_of_its_element": {"Ru 4d": 0.94, "Si 3p": 0.69}}, "structure": {"cell": {"a": 4.138, "c": 9.085}, "sites": [["Mg", "4f", "1/3", "2/3", 0.584], ["Ru", "2c", "1/3", "2/3", 0.25], ["Si", "2b", 0, 0, 0.25]], "relaxed_in": "r²SCAN", "starting_structure": "a calculated one from the Alexandria database"}, "ground_state": {"method": "r²SCAN", "program": "our DFT code", "energy_above_hull_meV_per_atom": 45, "magnetic_order": "none"}, "notes_on_the_results": {"notes": ["Within 1.5 eV of the Fermi level the density of states, per eV and atom and averaged over about 0.1 eV, is highest (1.29) at the lower end of that range. Within 1.5 eV of the Fermi level it is lowest (0.14) at +1.25 eV."]}, "run_times": {"this_property": ["Our DFT code, r²SCAN single point with density of states (8 atoms, 400 k-points, 2,592-point k-mesh for the density of states): 24 s on 4 vCPUs (AMD EPYC)."]}}